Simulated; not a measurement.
{"formula": "K2S3", "space_group": "Cmc2_1", "property": "barrier to an ion's migration", "of": {"ion": "K", "charge": 1, "mechanism": "interstitial", "path": "the easiest"}, "method": {"name": "r²SCAN+rVV10 in a supercell, on paths from nudged elastic bands in the learned potential PET-MAD", "program": "The DFT code, with UPET 0.3.1 and ASE 3.30 for the paths", "known_error": "For insulators' own interstitials we have compared only four barriers with measurements, and plain r²SCAN was 0.2 to 0.4 eV too low for F in three fluorites, and 0.06 for Ag in AgBr."}, "notes": ["The barrier is the least energy, above the lowest form of one isolated interstitial, at which the hops that were found join into an endless path. The energy to make the interstitial, its binding to other defects, and zero-point motion are left out.", "The supercell has 80 atoms and repeats every 14.3 Å, with the crystal's lattice held. The interstitial is made by adding K⁺, against a uniform background charge, so no polaron goes with it.", "The potential's own figures, the hops' lengths and the size corrections come from structures that the learned potential PET-MAD relaxed and DFT didn't. The potential was trained on r²SCAN, and has no notion of charge.", "Each energy has its own size correction, for the strain between the defect and its periodic copies, which the potential finds in a cell of 320 atoms.", "An element's sites are numbered in the order in which the structure lists them.", "The search follows a limited number of forms and hops, and can miss a lower path.", "Fixed settings of the search for hops, unless a run says otherwise: BFGS relaxes the defect's forms to 0.015 eV/Å or for 150 steps, whichever comes first. Each hop is first relaxed halfway along, in up to 5 of the roomiest ways past the atoms in between. Only hops that may bear on a barrier, and a few more, get a band, by one of those ways. Another way gets one only if its middle lies below that band's top, so a lower way can be missed. A band starts with 5 to 9 images between its ends, and has springs of 1 eV/Å² and the improved tangent. FIRE moves it to 0.3 eV/Å or for 25 steps, and then, with its top image climbing and looser limits for the others, to 0.04 eV/Å or for 80 steps. A band that passes a resting place is split there. A top image that hasn't settled is then moved on its own, by BFGS. A hop is given up if its ends relax to other places, if over 0.12 eV/Å is left on its top image, or if an atom jumps over 2.2 Å between images. In a larger cell BFGS relaxes each form and saddle to 0.01 eV/Å or for 110 steps, with a saddle kept from moving along its unstable mode, or along its band if none is found. It counts as lost there if its fastest atom's distance to one of its 4 nearest neighbours changes by over 0.3 Å. Any band still running 120 minutes into the search is stopped, and so is any relaxation at 180 minutes.", "Fixed settings of the denser bands in PET-MAD: up to 12 hops that still have no saddle, and may decide the easiest path or the barrier that was asked for, get such bands from two starts, and keep the lower. Those have 7 to 35 images between their ends, whatever number the run has set, and springs of 5 eV/Å². FIRE moves them whole for up to 250 steps, and only then do their top images climb, by BFGS. They are given up 220 minutes into the search, and in this potential the search's other two limits on time are 180 minutes longer than usual.", "Fixed settings of DFT's correction of a hop: it takes up to 10 quasi-Newton steps, which start from the potential's force constants and move no atom over 0.2 Å. They end once the next is predicted to change the energy by under 0.02 eV, or 0.06 after the last that is allowed, and that change is added. A saddle whose first forces reach 0.15 eV/Å (rms) is also tested by a step off it, if any step is left.", "The remaining notes are on the crystal's structure and ground state.", "The gap in r²SCAN+rVV10 is typically 20 to 30% too narrow, by our tests."], "caution": "Some of these results are doubtful; see the notes after them.", "values": {"barrier_eV": 0.25, "path_crosses_the_crystal": "along c", "hops_calculated_in_DFT": [{"between": "form A and form A", "atoms_move_by_Å": [2.75, 2.01], "saddle_above_the_lowest_form_eV": 0.25}], "neighbours_of_the_ion_that_moves_farthest": {"at_the_limiting_saddle": "5 S at 2.86 to 3.10 Å and 2 K at 3.06 to 3.21 Å", "nearest_other_atom_there": "S at 3.68 Å", "nearest_S_there_had_they_not_moved": "2.10 to 3.06 Å"}, "size_correction_in_the_barrier_eV": 0.0, "by_the_learned_potential_alone": {"barrier_eV": 0.25, "energies_along_the_limiting_hop_without_size_correction_eV": [0.0, 0.17, 0.24, 0.26, 0.22, 0.09, 0.0], "limiting_hop_bows_by_Å": 0.0}}, "structure": {"cell": {"a": 7.263, "b": 9.904, "c": 7.325}, "sites": [["K", "4a", 0, 0.077, 0], ["K", "4a", 0, 0.395, 0.2266], ["S", "4a", 0, 0.2956, 0.6811], ["S", "8b", 0.2298, 0.341, 0.8424]], "relaxed_in": "r²SCAN+rVV10", "starting_structure": "a measured one from the Crystallography Open Database"}, "ground_state": {"method": "r²SCAN+rVV10", "program": "dft", "energy_above_hull_meV_per_atom": 0, "magnetic_order": "none"}, "notes_on_the_results": {"notes": ["As the potential relaxes it, without DFT, the interstitial can rest in several forms. Form A is at (0.50, 0.12, 0.00), with 7 S at 2.86 to 3.29 Å and 2 K at 2.83 to 3.09 Å (1 atom of S has moved 1.3 Å). Form B, which is 0.39 eV higher, is a pair of K atoms 2.96 Å apart, in place of one on a site of K1. Form C, which is 0.35 eV higher, is at (0.50, 0.40, 0.17), with 5 S at 2.76 to 3.15 Å and 2 K at 2.84 to 3.02 Å. Form D, which is 0.40 eV higher, is a pair of K atoms 2.87 Å apart, in place of one on a site of K2.", "For the interstitial, DFT's energy is that of a structure which the potential relaxed and DFT didn't, since DFT's forces on it were already small.", "On the potential's interstitial and saddle, r²SCAN+rVV10 found forces of 0.07 eV/Å (rms). Relaxing the saddle in r²SCAN+rVV10 moved atoms by up to 0.06 Å. That took 1 step for the saddle.", "Of 38 candidate hops, the potential has a finished band for 30. The search dropped 7 of the 38 beforehand, for lying over about 5 eV halfway or for sliding to another resting place. With no correction for the cell's size, it has the limiting hop's top at 0.26 eV. The lowest hops that this calculation left to the potential are one from form B to form D, in which 3 atoms move together, by 1.36, 1.14 and 1.13 Å, with its top at 0.39 eV; one from form A to form D, in which 2 atoms move together, by 1.58 and 1.53 Å, at 0.40 eV; one from form A to form D, in which 2 atoms move, but not in step, by 2.50 and 1.36 Å, at 0.41 eV. Those with no finished band include one from form A to form C, of 3.06 Å, whose roughly relaxed middle lies at 1.53 eV.", "By the potential alone, on structures that it relaxed and with its size corrections, joining hops into one network in the ac plane takes 0.20 eV more than its own easiest path.", "Joining hops into one network in all three directions takes 0.77 eV, by a calculation that rests partly on structures which only the potential relaxed.", "To the potential this lattice is squeezed, with a mean pressure of 0.7 GPa, which can shift its own values.", "In the supercell the potential has 0.26 eV for the saddle that limits its own easiest path, and on the same structures, with no atom moved, a second potential, PET-OMat, has 0.22 eV.", "The remaining notes are on the crystal's structure and ground state.", "Learned potentials relaxed some other structures of this formula and put them higher, and DFT didn't calculate them, so one may still be lower."]}, "run_times": {"this_property": ["The learned potential PET-MAD, relaxations and nudged elastic bands for an interstitial's hops, then single points of the smaller cell in PET-OMat (81 atoms, at least 30 paths, minima and saddles relaxed again with 321 atoms): 47 min on 16 vCPUs (AMD EPYC).", "The learned potential PET-MAD, finite-difference Hessian to precondition DFT's steps, 2 runs (81 atoms): 62 to 66 s each on 4 vCPUs (Intel Xeon).", "r²SCAN+rVV10 single point, 3 runs (81 atoms, 1 k-point, charged cell): 11 to 13 s each on 16 vCPUs (AMD EPYC), summing to 36 s.", "Together these used 13 vCPU-hours."]}}